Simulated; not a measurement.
{"formula": "BaSr2MoN4", "space_group": "Pmn2_1", "property": "orbital make-up of the electronic states", "method": {"name": "r²SCAN, with Löwdin's projections of the states", "program": "our DFT code", "known_error": "In our tests on 61 crystals, our DFT code and VASP agreed within 0.05 eV on a centre and 1 point on a share nine times in ten, but another choice of orbitals often changes a share by 10 to 60% of itself, and typically moves a centre by 0.1 eV, or by 0.3 for an early metal's d and 0.7 for a metal's p."}, "notes": ["Our DFT code projects the states on free atoms' orbitals, made orthogonal by Löwdin's method, and our own script averages over energy, so counts and shares are approximate.", "A shell's centre is the mean energy of the middle 80% of its filled states, over all its element's atoms, and its marks are the means around their 10% and 90% points. Its count includes its share of the bonds, so a formally empty shell has one too.", "What a shell has below the lowest energy that is counted, as in the 2s bands of N, O and F, is left out, so its count can be short.", "Energies are from the valence-band top, and states are counted down to −12 eV, or −17 for Ba 5p. A shell may have gaps between its marks, so its centre is a mean and needn't be a level. Weight in a distant band can pull a mark far out, and the centre too.", "The shares of the highest filled and the lowest empty state are means over any states that are degenerate with them. Those within 0.3 eV can differ, since a flatter band nearby can outweigh that state.", "The rest of the states lies in shells that aren't named, such as most elements' outer s, or in no orbital, as between the atoms. At the lowest empty state it is so large that the named shells are a poor description. Most metals' empty p shells aren't projected on, so their neighbours' counts and shares take in part of that weight.", "The empty d shells of Ba and Sr are projected on for the shares, and not for the counts.", "The d shells of Ba and Sr are wide enough to take in part of the neighbours' states, so their weight in the filled states can be too high.", "These states are calculated without spin–orbit coupling, which would split Ba 5p.", "The remaining notes are on the crystal's structure and ground state.", "The gap in r²SCAN is typically 20 to 30% too narrow, by our tests."], "values": {"filled_shells": {"Ba 5p": {"electrons_per_atom": 5.9, "centre_eV": -12.03, "lower_mark_eV": -13.4, "upper_mark_eV": -11.2}, "Mo 4d": {"electrons_per_atom": 4.0, "centre_eV": -3.1, "lower_mark_eV": -5.3, "upper_mark_eV": -2.9}, "N 2p": {"electrons_per_atom": 4.4, "centre_eV": -1.63, "lower_mark_eV": -3.2, "upper_mark_eV": -0.3}}, "shares_within_0.3_eV_of_the_valence_band_top_percent": {"N 2p": 87, "Sr 4d": 6, "Ba 5d": 2, "the rest": 4}, "shares_within_0.3_eV_of_the_conduction_band_bottom_percent": {"Sr 4d": 26, "Ba 5d": 19, "Mo 4d": 18, "N 2p": 9, "the rest": 28}, "shares_of_the_highest_filled_state_percent": {"N 2p": 90, "Sr 4d": 5, "Ba 5d": 1, "the rest": 4}, "shares_of_the_lowest_empty_state_percent": {"Sr 4d": 14, "Ba 5d": 9, "Mo 4d": 7, "N 2p": 4, "the rest": 66}}, "structure": {"cell": {"a": 8.164, "b": 6.76, "c": 5.87}, "sites": [["Ba", "2a", 0, 0.1466, 0], ["Sr", "4b", 0.2439, 0.3244, 0.4931], ["Mo", "2a", 0, 0.8122, 0.4666], ["N", "2a", 0, 0.0862, 0.5237], ["N", "2a", 0, 0.7944, 0.1519], ["N", "4b", 0.1937, 0.6887, 0.5668]], "relaxed_in": "r²SCAN", "starting_structure": "a calculated one from the Alexandria database"}, "ground_state": {"method": "r²SCAN", "program": "our DFT code", "energy_above_hull_meV_per_atom": 80, "magnetic_order": "none"}, "notes_on_the_results": {"notes": ["The highest energy at which Ba 5p holds most of the states is −11.26 eV, and the next band begins 7.75 eV above that."]}, "run_times": {"this_property": ["Our DFT code, r²SCAN single point with density of states, 2 runs (16 atoms, 60 k-points, 560-point k-mesh for the density of states): 45 to 66 s each on 16 vCPUs (AMD EPYC).", "Of these, the runs added for the analysis of the shells (methods run: r²SCAN) used 18 vCPU-minutes.", "Of these, the runs added for the analysis of the band edges (methods run: r²SCAN) used 12 vCPU-minutes.", "A calculation may also rest on runs that weren't added for it."]}}